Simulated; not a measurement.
{"formula": "MnPSe3", "space_group": "R-3", "property": "a U for most anions' p and metals' d shells, and the gap", "method": {"name": "ACBN0, starting from the crystal as relaxed in r²SCAN+rVV10", "program": "Octopus 16.4; Quantum ESPRESSO 7.5", "run_in": "PBEsol+U by ACBN0", "as_run": ["Octopus calculated a U, less its J, for each shell below, from its own orbitals and occupations by ACBN0, self-consistently in PBEsol, starting from the ground state's magnetic order, without spin–orbit coupling and with no atom moved."], "by_quantity": ["band gap: PBEsol with ACBN0's U's"], "in_general": "ACBN0 gives most anions' p shells and most metals' filled or filling d shells a U, from their Hartree–Fock energy, self-consistently in PBEsol without spin–orbit coupling. Its orbitals aren't orthogonalised, which can change gaps by 1 eV. A magnet starts from its ground state's order, and its orbitals' states aren't searched. On 67 crystals, four magnetic, our tests missed measured gaps by 0.5 eV on average, and by up to 2.4. Octopus calculates the U's and the bands, and Quantum ESPRESSO checks the gap with the same U's. Our own scripts read the gaps from them."}, "notes": ["Octopus calculated a U, less its J, for each shell below, from its own orbitals and occupations by ACBN0, self-consistently in PBEsol, starting from the ground state's magnetic order, without spin–orbit coupling and with no atom moved.", "The band edges were sought on the k-mesh, and at the ground state's own edges and nearest valleys."], "values": {"band_gap_by_ACBN0_in_eV": 2.04, "mean_U_of_the_most_electronegative_anion's_p_shell_by_ACBN0_in_eV": 2.8}, "structure": {"cell": {"a": 6.354, "c": 20.072}, "sites": [["Mn", "6c", 0, 0, 0.1675], ["P", "6c", 0, 0, 0.4446], ["Se", "18f", -0.0009, 0.3351, 0.2512]], "relaxed_in": "r²SCAN+rVV10", "starting_structure": "a calculated one from the Materials Project"}, "notes_on_the_results": {"notes": ["Hubbard U: Mn 3d 3.56, P 3p 0.74 and Se 4p 2.80 eV. No other shell gets one. A state counts towards a U by its share on that shell, so the U is smaller, often by half, where the shell's band mixes with another.", "Band gap: those U's give 2.04 eV (Quantum ESPRESSO, which checks it, gives 2.06 eV). In plain PBEsol, on the same structure, the gap is 0.96 eV.", "Moments in those shells, with the ground state's in atomic spheres after them: Mn 3d 4.50 (4.38) μB."]}, "run_times": {"this_calculation": ["Octopus, PBEsol ACBN0 self-consistent DFT+U ground state with a second run without U (10 atoms, 32 k-points, 38×46×38 real-space grid, spin-polarised): 32 min on 32 vCPUs (Intel Xeon)."]}}